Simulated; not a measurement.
{"formula": "Ca2Ag3Ga2", "space_group": "C2/m", "property": "electric field gradients and quadrupole couplings", "method": {"name": "r²SCAN", "program": "dft", "known_error": "In our tests on 74 crystals, 83 quadrupole couplings of various elements lay typically 10% from the measured ones, and within 25% four times in five, though small ones can be far off."}, "notes": ["The gradients are for atoms at rest. Vzz is the tensor's principal value of largest size. A coupling is the size of eQVzz/h, for the isotope's tabulated quadrupole moment Q (Stone, IAEA, INDC(NDS)-0833, 2021). A site's number counts its element's sites in the structure's order."], "caution": "Some of these results are doubtful; see the notes after them.", "values": {"sites": {"Ca": {"Vzz_1e21_V_per_m2": 1.08, "asymmetry": 0.15, "isotope": "43Ca", "quadrupole_coupling_size_MHz": 1.06, "highest_NQR_line_MHz": 0.227}, "Ag1": {"Vzz_1e21_V_per_m2": 10.7, "asymmetry": 0.59}, "Ag2": {"Vzz_1e21_V_per_m2": -4.16, "asymmetry": 0.87}, "Ga": {"Vzz_1e21_V_per_m2": -2.62, "asymmetry": 0.69, "Vzz_axis": "at 80° to its shortest bond (to Ag)", "isotope": "69Ga", "quadrupole_coupling_size_MHz": 10.8, "highest_NQR_line_MHz": 5.84}}}, "structure": {"cell": {"a": 10.681, "b": 4.276, "c": 7.151, "beta": 113.72}, "sites": [["Ca", "4i", 0.363, 0, 0.2324], ["Ag", "2a", 0, 0, 0], ["Ag", "4i", 0.123, 0, 0.4328], ["Ga", "4i", 0.3507, 0, 0.7797]], "relaxed_in": "r²SCAN", "starting_structure": "a calculated one from the Alexandria database"}, "ground_state": {"method": "r²SCAN", "program": "dft", "energy_above_hull_meV_per_atom": 66, "magnetic_order": "none"}, "notes_on_the_results": {"notes": ["By Löwdin's projections, Ga's p orbital along the axis of Vzz holds 1.04 electrons, and the two across it 0.87 each on average. These counts move charge from anions to cations, so they compare only between sites with like neighbours, and to about 0.03 electron. In our tests an imbalance of under 0.2 electron followed the gradient poorly.", "At Ca, Ag1 and Ag2, a coarser mesh of k-points may change the gradient by up to a quarter, or by 0.04 × 10²¹ V/m² where it is small.", "Where the asymmetry is near 1, Vzz's sign and axis say little."]}, "run_times": {"this_property": ["r²SCAN single point with electric field gradients, 2 runs (7 atoms): 9 s (1,323 k-points) and 19 s (2,800 k-points) on 16 vCPUs (AMD EPYC).", "r²SCAN single point (7 atoms, 576 k-points): 55 s on 4 vCPUs (Intel Xeon).", "Together these used 11 vCPU-minutes."]}}